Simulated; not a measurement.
{"formula": "Zr(HPO3)2", "space_group": "P-3", "property": "band gap", "method": {"name": "HSE06, without phonons or spin–orbit coupling, but for the values that name the coupling", "program": "dft"}, "notes": ["Coordinates of k are in the reciprocal axes of the conventional cell."], "structure": {"cell": {"a": 5.433, "c": 5.295}, "sites": [["Zr", "1a", 0, 0, 0], ["H", "2d", "1/3", "2/3", 0.4294], ["P", "2d", "1/3", "2/3", 0.6927], ["O", "6g", 0.1452, 0.3597, 0.7771]], "relaxed_in": "r²SCAN+rVV10", "starting_structure": "a calculated one from the Materials Project"}, "values": {"band_gap_eV": 6.22, "gap_type": "direct", "valence_top_at": "Γ", "conduction_bottom_at": "Γ", "least_direct_gap_eV": 6.22, "band_gap_with_spin_orbit_eV": 6.22}, "ground_state": {"method": "r²SCAN+rVV10", "program": "dft", "energy_above_hull_meV_per_atom": 0, "band_gap_eV": 5.02, "magnetic_order": "none"}, "notes_on_the_results": {"notes": ["The valence bands are as high at a point near k = (0, 0, 0.25), to within 0.01 eV.", "Spin–orbit coupling doesn't change the gap in r²SCAN on this structure, and so is taken not to change HSE06's."], "on_the_method": {"known_error": "In our tests on 19 crystals other than halides to which it gave over 6 eV, HSE06 missed the measured gap, mostly an edge of absorption, by 0.65 eV on average, and was usually too narrow."}}, "run_times": {"this_property": ["HSE06 single point (11 atoms, 4×4×4 k-mesh): 8 s on 16 vCPUs (AMD EPYC).", "r²SCAN single point, 2 runs (11 atoms): 6 s (81 k-points) and 8 s (324 k-points) on 4 vCPUs (AMD EPYC).", "r²SCAN single point with band energies, 2 runs (11 atoms, 81 k-points): 7 s (bands at 13 k-points) and 11 s (bands at 90 k-points) on 4 vCPUs (AMD EPYC).", "r²SCAN+SOC single point with band energies (11 atoms, 81 k-points, with a search for the band edges over many further k-points): 8 s on 16 vCPUs (AMD EPYC).", "Together these used 6.4 vCPU-minutes.", "Of these, the runs added for a study of the band edges with spin–orbit coupling (methods run: r²SCAN, r²SCAN+SOC) used 4.3 vCPU-minutes.", "A calculation may also rest on runs that weren't added for it."]}}